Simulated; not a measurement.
{"formula": "MnCu14Al", "space_group": "Amm2", "property": "magnetic ground state among collinear orders", "method": {"name": "r²SCAN", "program": "dft", "known_error": "On metals of V to Ni other than oxides and halides in our tests, it told rightly whether a magnet has a net moment or is an antiferromagnet in 82 of 96, made strong magnets' net moments 14% too large on average, and gave moments to 13 of 22 that have no magnetic order. Its competing phases and elements may have used any of our builds. Put on one zero, their energies agreed within 0.13 meV per atom in nine of ten, but about one magnetic run in fifty ended in another state."}, "notes": ["The moments are spins alone, and a site's is that within a sphere whose radius is about 0.4 of its atom's shortest bond.", "Plain r²SCAN's moments in the antiferromagnetic metals that we tested were about right where the measured ones are large, but 1 to 2 μB too high where those are about 2 μB or less. Plain r²SCAN also gives moments, small or large, to many metals that have no magnetic order."], "caution": "Some of these results are doubtful; see the notes after them.", "structure": {"cell": {"a": 8.314, "b": 5.179, "c": 8.797}, "sites": [["Mn", "2a", 0, 0, 0], ["Cu", "2b", 0.5, 0, 0.1636], ["Cu", "2b", 0.5, 0, 0.6621], ["Cu", "4c", 0.2495, 0, 0.3319], ["Cu", "4c", 0.2539, 0, 0.8307], ["Cu", "4d", 0, 0.2493, 0.2504], ["Cu", "4e", 0.5, 0.2487, 0.4125], ["Cu", "8f", 0.2542, 0.2496, 0.0823], ["Al", "2a", 0, 0, 0.5033]], "relaxed_in": "r²SCAN", "starting_structure": "a calculated one from the Alexandria database"}, "values": {"magnetic_order": "antiferromagnetic", "kind_of_order_is_decided_in_this_method": true, "net_moment_μB_per_formula_unit": 0.0, "site_moments_μB": {"Mn": [3.71, -3.71], "Al": [0.04, -0.04]}, "list_of_orders": [{"order": "the ground state's order (spins opposed in all of the Mn–Mn pairs at 5.10 Å and all at 8.31 Å)", "energy_meV_per_magnetic_atom": -49}, {"order": "spins opposed in all of the Mn–Mn pairs at 5.10 Å and none at 8.31 Å", "energy_meV_per_magnetic_atom": -44}, {"order": "spins opposed in half of the Mn–Mn pairs at 5.10 Å and all at 8.31 Å", "energy_meV_per_magnetic_atom": -43}, {"order": "spins opposed in half of the Mn–Mn pairs at 5.10 Å and none at 8.31 Å", "energy_meV_per_magnetic_atom": -42}, {"order": "parallel spins", "energy_meV_per_magnetic_atom": 0}]}, "ground_state": {"method": "r²SCAN", "program": "dft", "energy_above_hull_meV_per_atom": 35}, "notes_on_the_results": {"notes": ["By their coarse meshes of k-points, the list's energies can be several meV off.", "Spins are opposed in all of the Mn–Mn pairs at 5.10 Å and in none at 5.18 Å. The spins form alternating (102) layers, 3.9 Å apart.", "This is the lowest state found from six collinear starts. The list's distances and energies, per Mn, are from rougher runs with fewer k-points, on the structure relaxed from parallel spins. With the full k-points, and relaxed only where that promised a gain, this state lies 66 meV per Mn below parallel spins. Relaxing this order promised next to no gain, so its structure is the one to which the parallel start relaxed. The list leaves out further states, from +3.7 up.", "By our own fit to the orders' energies, the couplings compete. So a non-collinear order, which this search leaves out, may be lower."]}}